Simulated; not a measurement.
{"formula": "NiPdTe6", "space_group": "R-3", "property": "electric field gradients and quadrupole couplings", "method": {"name": "r²SCAN+rVV10", "program": "our DFT code", "known_error": "In our tests on 74 crystals, 83 quadrupole couplings of various elements lay typically 10% from the measured ones, and within 25% four times in five, though small ones can be far off."}, "notes": ["The gradients are for atoms at rest. Vzz is the tensor's principal value of largest size. A coupling is the size of eQVzz/h, for the isotope's tabulated quadrupole moment Q (Stone, IAEA, INDC(NDS)-0833, 2021).", "Spin–orbit coupling is left out, which can move the gradients at and beside Te. In our tests it moved some heavy elements' by next to nothing, and Bi's in Bi₂Se₃ by over half.", "The gradient at Pd is what is left of large parts that cancel. In our repeats of gradients over 0.3 × 10²¹ V/m² that passed our other checks, our DFT code's and VASP's sizes differed by over a quarter at 3 of 36 sites of Pd and 12 of 55 of Pt.", "The gradient at Ni is less sure than the known error says. In our repeats of gradients over 0.3 × 10²¹ V/m² that passed our other checks, our DFT code's and VASP's sizes differed by over a quarter at 17 of 48 sites of Ni and 12 of 44 of Ir, against 4% of all others."], "caution": "Some of these results are doubtful; see the notes after them.", "structure": {"cell": {"a": 6.584, "c": 15.762}, "sites": [["Ni", "3a", 0, 0, 0], ["Pd", "3b", 0, 0, 0.5], ["Te", "18f", 0.0143, 0.3118, 0.7493]], "relaxed_in": "r²SCAN+rVV10", "starting_structure": "a calculated one from the Alexandria database"}, "values": {"sites": {"Ni": {"Vzz_1e21_V_per_m2": -1.38, "asymmetry": 0.0, "Vzz_axis": "along c", "isotope": "61Ni", "quadrupole_coupling_size_MHz": 5.39, "highest_NQR_line_MHz": 2.7}, "Pd": {"Vzz_1e21_V_per_m2": -1.34, "asymmetry": 0.0, "isotope": "105Pd", "quadrupole_coupling_size_MHz": 21.5, "highest_NQR_line_MHz": 6.44}, "Te": {"Vzz_1e21_V_per_m2": -18.1, "asymmetry": 0.82}}}, "ground_state": {"method": "r²SCAN+rVV10", "program": "our DFT code", "energy_above_hull_meV_per_atom": 98, "magnetic_order": "none"}, "notes_on_the_results": {"notes": ["By Löwdin's projections, Ni's d orbitals hold 8.85 electrons, and dxy + dx²−y² − (dxz + dyz)/2 − dz² is −0.06, with z along the axis of Vzz. These counts move charge from anions to cations, so they compare only between sites with like neighbours, and to about 0.03 electron. A positive imbalance makes Vzz more positive, but uneven p orbitals, which aren't counted, often outweigh it.", "At Pd and Te, a coarser mesh of k-points may change the gradient by up to a quarter, or by 0.04 × 10²¹ V/m² where it is small.", "Where the asymmetry is near 1, Vzz's sign and axis say little."]}, "run_times": {"this_property": ["Our DFT code, r²SCAN+rVV10 single point with electric field gradients, 2 runs (8 atoms): 17 s (10×10×10 k-mesh) and 25 s (13×13×13 k-mesh) on 16 vCPUs (AMD EPYC).", "Our DFT code, r²SCAN+rVV10 single point (8 atoms, 8×8×8 k-mesh): 12 s on 16 vCPUs (AMD EPYC).", "Together these used 14 vCPU-minutes."]}}